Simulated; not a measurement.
{"property": "XPS core-level shifts at a defect", "host": "bulk hexagonal BN", "formula": "BN", "space_group": "P6_3/mmc", "defect": "Be on a site of B next to N on a site of B", "symbol": "Be_B–N_B(-1)", "charge": -1, "series": ["Core-level shifts of Be in bulk hexagonal BN", "Core-level shifts of the host's atoms around a guest on a site of B next to N on a site of B in bulk hexagonal BN"], "method": "Every value is calculated by DFT, and not measured, in the plane-wave PAW program VASP 6.6.1. The cell has 168 sites, on the measured lattice (Wyckoff, Crystal Structures, volume 1, 1963), with one mean-value k-point, a cutoff of 410 eV and the PAW files B_GW, Be_GW and N. The start is the lowest state of this charge in an earlier search of many sites, shapes and spins, in r²SCAN and HSE06. Its relaxation is in the meta-GGA r²SCAN, as a closed shell. That state's bonds, charges and core levels are used to choose at most three atoms, within 5.5 Å of the defect. On that structure, r²SCAN, the screened hybrid HSE06 and the GGA PBEsol give each one's binding energy as the difference of two total energies (ΔSCF), without and with a whole core hole. Its electron leaves the cell, the valence electrons relax, and the atoms and the other core electrons are held. The hole has no spin, and there is no spin–orbit coupling. Such an energy holds a constant of the PAW file, so only its shift is given, from a reference in the same supercell. Our own code aligns each cell with the perfect one by its far atoms' core levels, and takes out the potential of a charged defect's images, as Kumagai and Oba's point charges (Phys. Rev. B 89, 195205) in the crystal's calculated static permittivity. Bader charges are from critic2, with the smooth valence density summed in the whole density's basins, so they can differ from all-electron ones. The warm-ups start from neutral atoms' density, which in a charged cell draws a harmless warning from VASP's mixer (BRMIX).", "definitions": "A positive shift is to a higher binding energy. It's that between two peaks of one sample, with one Fermi level, in the limit of few defects. A defect that moves the Fermi level also moves all the peaks together, which isn't counted. A charged defect's own potential is counted, with no screening by free carriers or by a nearby defect of the other sign. The initial-state part is from the Kohn–Sham core level in the ground state, and the screening part is the rest, which is negative where the electrons screen the hole better than at the reference. The final state is the one that an SCF with a closed shell reached, and there are no satellites, widths or intensities. Few atoms lie beside a dilute defect, so a shift doesn't show that its peak could be seen. A small v is a vacancy.", "lab_check": "This method missed its lab check, whose mark was a mean miss of 25%. On 36 shifts of a host's atom with one or two known bonds changed, r²SCAN's mean miss was 0.63 eV, or 56% of the measured shifts' mean size (59% in HSE06 and 52% in PBEsol). Of the 34 that were measured at 0.3 eV or more, it gave 33 the right sign and 1 almost no shift, but it gave the smaller shift of Si–H in silicon the wrong sign. All are lines of O, C, Si, Ge or As, so no metal's line was checked, and none was measured at a lone defect in a bulk crystal. They are of the same bond at a surface, at an interface or in a film, where its strain, screening and charge differ. Our shift was too large in 13 of the 14 where our defect was charged (mostly O–H), and too small in 15 of the 22 where it was neutral. On 6 shifts between two forms of a guest, mostly in heavily doped or implanted samples, r²SCAN's mean miss was 2.55 eV (89%), with every sign right. Most of that miss is from two shifts in SiO₂ between forms of opposite charge, which it made about 2.5 times too large.", "known_error": "In our tests in r²SCAN, a cell about twice as large moved 35 shifts at 16 charged defects by a mean 0.02 eV (1.5% of their mean size) and at most 0.08, and 12 shifts at 6 neutral ones by a mean 0.04 eV (6%) and at most 0.15, at a deep defect in silicon. A cutoff of 600 eV with harder PAW files for the light elements moved 20 shifts by a mean 0.01 eV (0.7%). Like atoms' core levels in the perfect cells differ by up to 0.04 eV, and mostly by under 0.01, so a shift of under 0.1 eV means little. Searching 61 defects again, with three times the random moves, found a lower state at 7 of their 183 stable charges (4%).", "notes": ["For Be 1s, r²SCAN's initial-state shifts are rough, and so are its screening parts. The whole shifts aren't affected."], "lines": [{"line": "Be 1s", "atom": "Be2", "which": "the defect's own Be", "neighbours_in_r²SCAN": "3 N at 1.54 to 1.56 Å", "Bader_charge_in_r²SCAN_e": 1.66, "against": "the line of Be_B(-1) in the same crystal", "shift_eV": {"r²SCAN": 0.21, "HSE06": 0.2, "PBEsol": 0.22}, "agreement_between_methods": "The three methods agree on the sign. They span 0.02 eV, or 10% of their mean size.", "alignment_and_images_included_in_r²SCAN_eV": -0.01, "reference_sites_in_r²SCAN": [{"neighbours": "3 N at 1.55 Å", "Bader_charge_e": 1.66}]}, {"line": "N 1s", "atom": "N1", "which": "part of the defect itself, on no site of N's own or sharing one", "neighbours_in_r²SCAN": "3 N at 1.42 to 1.50 Å", "Bader_charge_in_r²SCAN_e": -0.02, "against": "the line of N in the perfect crystal", "shift_eV": {"r²SCAN": 2.31, "HSE06": 2.37, "PBEsol": 2.33}, "agreement_between_methods": "The three methods agree on the sign. They span 0.06 eV, or 3% of their mean size.", "parts_in_r²SCAN_eV": {"initial_state": 2.58, "screening": -0.27}, "alignment_and_images_included_in_r²SCAN_eV": -0.69, "reference_sites_in_r²SCAN": [{"neighbours": "3 B at 1.45 Å", "Bader_charge_e": -2.22}]}, {"line": "N 1s", "atom": "N6", "which": "of the N at and around the defect, the one with the largest negative initial-state shift, which is on or near a site of its own, 1.5 Å from the nearest part of the defect", "neighbours_in_r²SCAN": "2 B at 1.40 Å and 1 Be at 1.54 Å", "Bader_charge_in_r²SCAN_e": -2.25, "against": "the line of N in the perfect crystal", "shift_eV": {"r²SCAN": -2.45, "HSE06": -2.48, "PBEsol": -2.37}, "agreement_between_methods": "The three methods agree on the sign. They span 0.11 eV, or 5% of their mean size.", "parts_in_r²SCAN_eV": {"initial_state": -2.46, "screening": 0.01}, "alignment_and_images_included_in_r²SCAN_eV": -0.68, "reference_sites_in_r²SCAN": [{"neighbours": "3 B at 1.45 Å", "Bader_charge_e": -2.22}]}], "structure_in_r²SCAN": {"shape": "One N lies 0.43 Å from a 3-fold site of B, with 3 N at 1.42 to 1.50 Å. One Be lies on a 3-fold site of B, with 3 N at 1.54 to 1.56 Å. Those two atoms are 2.56 Å apart.", "largest_force_eV_per_Å": 0.03, "triplet_above_the_closed_shell_at_this_structure_and_k_point_eV": 3.44, "nearest_and_most_shifted_atoms": {"columns": "atom, x, y and z (Å from the defect's middle), Bader charge (e), and initial-state shift (eV; B 1s, Be 1s and N 1s) from its own site in the perfect crystal, or for one of the defect's own atoms from its reference", "rows": ["N1 0.644 -1.082 0.226 -0.02 +2.58", "Be2 -0.644 1.082 -0.226 +1.66 +0.25", "N3 0.682 0.262 -0.241 -1.43 -1.03", "N4 1.849 -1.799 -0.225 -1.51 +0.40", "N5 -0.611 -1.771 -0.228 -1.50 +0.27", "N6 -1.990 0.340 -0.130 -2.25 -2.46", "N7 -0.650 2.636 -0.271 -2.25 -2.41", "B8 -1.900 -1.051 -0.195 +2.21 -1.20", "B9 1.856 1.040 -0.209 +2.20 -1.24", "B10 3.098 -1.067 -0.207 +2.21 -0.64", "B11 1.848 -3.232 -0.210 +2.21 -0.64", "B12 -0.629 -3.206 -0.209 +2.21 -0.68", "B13 0.590 3.289 -0.254 +2.21 -1.39", "B14 -3.174 1.088 -0.174 +2.22 -1.38", "B15 -1.893 3.293 -0.227 +2.21 -1.34", "N16 1.841 2.521 -0.255 -2.21 -0.94"]}, "references": {"Be_B(-1)": "One Be lies on a 3-fold site of B, with 3 N at 1.55 Å."}, "primitive_cell_Å": ["2.5040 0.0000 0.0000", "-1.2520 2.1685 0.0000", "0.0000 0.0000 6.6610"], "supercell_matrix": [[-2, 3, -1], [-2, 3, 1], [5, 3, -1]], "nearest_image_Å": 12.8}, "run_times": ["r²SCAN relaxation in VASP, with core levels and a triplet's single point, 2 runs (168 atoms): 323 to 387 s each on 16 vCPUs (Intel Xeon).", "r²SCAN relaxation of the perfect cell in VASP, with core levels (168 atoms): 107 s on 16 vCPUs (AMD EPYC).", "r²SCAN single point in VASP, and its Bader charges in critic2, 3 runs (168 atoms): 111 to 213 s each on 16 vCPUs (AMD EPYC, Intel Xeon).", "r²SCAN single points without a core hole and with each, in VASP, from a semilocal warm-up, 3 runs (168 atoms): 161 to 498 s each on 16 vCPUs (AMD EPYC, Intel Xeon).", "HSE06 single point without a core hole, in VASP, from a semilocal warm-up, 3 runs (168 atoms): 341 to 569 s each on 16 vCPUs (AMD EPYC, Intel Xeon).", "HSE06 single point with a core hole, in VASP, from a semilocal warm-up, 5 runs (168 atoms): 272 to 656 s each on 16 vCPUs (AMD EPYC, Intel Xeon).", "PBEsol single points without a core hole and with each, in VASP, from a semilocal warm-up, 3 runs (168 atoms): 121 to 220 s each on 16 vCPUs (AMD EPYC, Intel Xeon).", "PBEsol single point without a core hole, in VASP, from a semilocal warm-up (168 atoms): 57 s on 16 vCPUs (AMD EPYC)."]}